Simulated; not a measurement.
{"subject": "Diffusion of one Co adatom on Ru(0001) with Al in a quarter of its top layer", "series": ["Adatoms on Ru(0001) with Al in a quarter of its top layer, in which the adatom changes", "Co adatoms on Ru(0001), with a solute in a quarter of its top layer, in which the solute changes"], "substrate": "The cell has Al₄Ru₆₀ and one adatom, in 10.76 × 10.76 Å at 60°, and is 21.9 Å high. It was cut from the hcp crystal (a = 2.691 Å in PBEsol, and r²SCAN+rVV10's c/a of 1.577), with close-packed rows along x, and its lowest 32 atoms are held. The added element's arrangement is a chosen model, p(2×2), and wasn't compared with others, such as mixed, clustered or misfitted ones. The clean slab was relaxed in each semilocal method, also from one random shake, which found nothing lower by over 0.02 eV. No other reconstruction was tried, whatever the real face does.", "method": {"PBEsol": "Plane-wave PAW in the DFT code, with a cutoff of 420 eV (the middle of a smooth one), 3 × 3 k-points centred on Γ, Gaussian smearing of 0.15 eV extrapolated to zero, and a dipole correction. Spin is collinear, with a free moment. Each site and saddle is converged to 0.03 eV/Å on DFT's own forces, and each saddle's DFT curvature along its path is negative or nearly zero, unless a doubt says otherwise. Forces had an SCF tolerance of 1e-6 eV an atom, which is looser than the default. Each energy had the default, and the program's search for lower electronic states. In a magnetic slab that search keeps the order of the slab's moments.", "r²SCAN+rVV10": "Converged in the same way at its own lattice constant (+0.2%), with a cutoff of 510 eV. Its points began at PBEsol's, and it had no search of its own for other sites or paths.", "RPBE": "Converged in the same way at its own lattice constant (+1.6%), with a cutoff of 420 eV. Its points began at PBEsol's, and it had no search of its own for other sites or paths.", "search": "The learned potential PET-OMat-S v1.0.0, corrected to this case's 14 PBEsol points, proposed the structures. From 9 unlike places it found 3 sites and traced 1 path between sites, and 5 exchanges with one surface atom, of which DFT followed the lowest if it came within about 0.6 eV of the hops. Every energy here is DFT's, but which sites a saddle joins, and the stability of each point in other directions, rest on that corrected potential. An exchange that DFT didn't follow can still end far below the adatom's lowest site.", "left_out": "The energies have no zero-point or thermal part, and no spin–orbit coupling. The cell is neutral, and the surface has no defects but those named."}, "known_errors": ["No measurement on a strained, capped, alloyed or partly covered metal was compared. Against 87 measured barriers on flat faces, mostly of metals, r²SCAN+rVV10's median error is 26% (0.08 eV), more often too high than too low, which misses our mark of 20%. Between cases that share an adatom or a substrate and differ by over 0.1 eV, it has the right order in 169 of 186 pairs, with a mean error of 47% of the mean difference. The measurements have errors too, and those of different laboratories sometimes differ severalfold. On the 67 that all three have, the median errors are 25% in r²SCAN+rVV10, 26% in PBEsol and 19% in RPBE.", "Against 26 measured adsorption energies of metal atoms, nearly all on metals, r²SCAN+rVV10's median error is 26% (0.53 eV; always guessing the measured median gives 15%), and it binds too strongly in 21. That misses our mark of 10%.", "A harder search from other starts, begun on another potential, was made for 24 random cases of this sort. It changed none of 31 barriers by over 0.03 eV, and 2 more had a value in only one of the searches. Rearranged structures are only met by chance, and it met one over 0.1 eV below the usual search's lowest in 1 of those cases. In one its lowest site was 1.6 eV (20%) higher.", "In 15 random cases on flat metals, two more layers with a finer k-mesh and more vacuum changed barriers by a mean of 0.01 eV (2% of their mean size) and at most 0.03 eV, and adsorption energies by a mean of 0.04 eV (1% or less of their mean size) and at most 0.14 eV. In 1 case the larger cell gave no barrier. In one more the two cells' lowest sites were unlike structures, 2.8 eV apart.", "In 11 random cases on flat metals, a wider cell changed barriers by a mean of 0.01 eV (3% of their mean size) and at most 0.07 eV, and adsorption energies by a mean of 0.04 eV (1% of their mean size) and at most 0.11 eV. In one more the two cells' lowest sites were unlike structures, 1.1 eV apart."], "meanings": "An adsorption energy is from the clean slab and the free atom, and is negative where the atom binds. A barrier for hopping is the highest saddle on the lowest route that was found from the adatom's lowest site to a copy of it, less that site's energy. A structure counts as rearranged, and not as a site, if an atom of the slab has left its place, or if the adatom lies over 2 Å below where it would touch the slab from above (by covalent radii).", "doubts": ["Some of these results are doubtful; see the notes after them."], "energies_eV": {"barrier for hopping, in the easiest direction": {"PBEsol": 0.646, "r²SCAN+rVV10": 0.483, "RPBE": 0.502}, "adsorption energy": {"PBEsol": -4.753, "r²SCAN+rVV10": -3.963, "RPBE": -3.503}}, "agreement_between_methods": ["The barrier for hopping spans 0.163 eV among these 3 methods, or 30% of their mean size.", "The adsorption energy spans 1.250 eV among these 3 methods, or 31% of their mean size.", "They agree on the sign of each energy that more than one of them gives."], "rates_per_second": {"about": "At 25, 100, 250 and 400 °C, for crossing one copy of that saddle from the site that its barrier counts from, by transition-state theory with no tunnelling or recrossing. Every method takes PBEsol's prefactors, which treat the adatom alone, on a held slab, as a quantum harmonic oscillator. The prefactors haven't been checked against measurements, and an error of 0.1 eV in a barrier changes a rate 49-fold at 25 °C and 5.6-fold at 400 °C.", "hopping, in the easiest direction": {"prefactor": "3.4e12, 3.4e12, 3.4e12, 3.4e12 (from vibrations of 4.0, 4.0 and 6.6 THz at the site, and 4.6 and 6.9 THz across the saddle)", "PBEsol": "4.1e1, 6.4e3, 2.0e6, 4.9e7", "r²SCAN+rVV10": "2.3e4, 1.0e6, 7.5e7, 8.2e8", "RPBE": "1.1e4, 5.6e5, 4.9e7, 5.9e8", "fastest_over_slowest": "5.7e2, 1.6e2, 37, 17"}}, "routes_in_PBEsol": {"barrier for hopping, in the easiest direction": "Routes of this height span the whole plane. On the corrected potential one of them has 2 moves, of 2.7 and 2.7 Å, and advances by (-2.7, 4.7) Å."}, "sites_and_saddles_in_PBEsol": {"lowest site": {"place": "an hcp hollow (above an atom of the second layer)", "nearest_neighbours_A": "3 Ru at 2.32", "height_over_the_clean_slab's_outermost_atom_A": 1.48, "most_displaced_atom_of_the_slab": "Ru, by 0.12 Å", "adatom's_Bader_charge_e": 0.09, "adatom's_Hirshfeld_moment_muB": 1.7, "cell's_moment_muB": 1.93, "change_in_the_work_function_eV": -0.3, "atoms_around_the_adatom_A": "Co 0.00 0.00 0.00; Ru 0.00 1.66 -1.63; Ru -1.44 -0.83 -1.63; Ru 1.44 -0.83 -1.63; Al 2.69 1.55 -1.47; Al -2.69 1.55 -1.47; Al 0.00 -3.11 -1.47; Ru 0.00 0.00 -3.72"}, "saddle of the hop": {"energy_over_the_lowest_site_eV": 0.646, "place": "a bridge", "nearest_neighbours_A": "1 Ru at 2.21, 1 Al at 2.32", "height_over_the_clean_slab's_outermost_atom_A": 1.56, "most_displaced_atom_of_the_slab": "Al, by 0.23 Å", "adatom's_Bader_charge_e": -0.25, "adatom's_Hirshfeld_moment_muB": 1.68, "cell's_moment_muB": 1.76, "change_in_the_work_function_eV": -0.31, "adatom's_rough_share_of_the_motion_along_the_path": 0.95, "atoms_around_the_adatom_A": "Co 0.00 0.00 0.00; Ru -0.54 -1.21 -1.77; Al 0.94 1.36 -1.64; Ru -1.76 1.11 -1.66; Ru 2.10 -1.10 -1.70; Ru -3.26 -1.15 -1.76; Ru 0.83 -0.37 -3.83; Ru -0.58 3.56 -1.75; Ru 0.84 -3.56 -1.73; Ru 3.59 1.14 -1.73"}, "other site 1": {"energy_over_the_lowest_site_eV": 0.248, "place": "0.3 Å from a bridge", "nearest_neighbours_A": "2 Ru at 2.28", "height_over_the_clean_slab's_outermost_atom_A": 1.55, "most_displaced_atom_of_the_slab": "Ru, by 0.17 Å", "adatom's_Bader_charge_e": -0.15, "adatom's_Hirshfeld_moment_muB": 1.68, "cell's_moment_muB": 2.09, "change_in_the_work_function_eV": -0.32, "atoms_around_the_adatom_A": "Co 0.00 0.00 0.00; Ru 0.45 1.46 -1.69; Ru -1.04 -1.12 -1.69; Al 1.73 -1.00 -1.53; Ru -2.20 1.27 -1.72; Ru 0.44 -0.25 -3.81; Ru 0.49 -3.40 -1.75; Ru 3.19 1.28 -1.75; Al -3.68 -0.98 -1.54; Al -0.99 3.68 -1.54"}}, "clean_surface": {"work_function_eV": {"PBEsol": 4.94, "r²SCAN+rVV10": 4.96, "RPBE": 4.67}, "top_layer's_d_band_centre_from_the_Fermi_level_eV": {"PBEsol": {"Ru": -1.4}}, "largest_Hirshfeld_moment_of_an_atom_muB": {"PBEsol": 0.0, "r²SCAN+rVV10": 0.41, "RPBE": 0.0}}, "free_atom": {"moment_muB": {"PBEsol": 3.0, "r²SCAN+rVV10": 3.0, "RPBE": 3.0}}, "notes_on_the_results": {"doubts": ["The clean slab is magnetic in r²SCAN+rVV10 (up to 0.41 μB on an atom), but not in PBEsol and RPBE. That magnetism may be an error of the functional, which its values then carry."]}, "run_times": ["r²SCAN+rVV10 relaxation of a bulk metal in the DFT code (2 atoms): 12 s on 8 vCPUs (AMD EPYC).", "r²SCAN+rVV10 relaxation of a clean slab (64 atoms): 1,965 s on 16 vCPUs (AMD EPYC).", "PBEsol relaxation of a bulk metal in the DFT code (2 atoms): 8 s on 8 vCPUs (AMD EPYC).", "PBEsol relaxation of a clean slab, 2 runs (64 atoms): 27 to 189 s each on 16 vCPUs (AMD EPYC).", "search for sites and paths on the learned potential PET-OMat-S v1.0.0 (65 atoms): 156 s on 8 vCPUs (AMD EPYC).", "PBEsol single points that steer the search in the DFT code, 4 runs (65 atoms): 167 to 231 s each on 16 vCPUs (Intel Xeon).", "search for sites and paths on the learned potential PET-OMat-S v1.0.0, corrected to the DFT points so far, 3 runs (65 atoms): 67 to 240 s each on 8 vCPUs (AMD EPYC, Intel Xeon).", "PBEsol points that settle a minimum, and its search for lower states, in the DFT code, 2 runs (65 atoms): 271 to 339 s each on 16 vCPUs (Intel Xeon, Intel Xeon 6975P-C).", "PBEsol points that settle a saddle, and its search for lower states, in the DFT code (65 atoms): 545 s on 16 vCPUs (Intel Xeon).", "PBEsol single point of a clean slab, with the search for lower states, in the DFT code (64 atoms): 198 s on 16 vCPUs (AMD EPYC).", "PBEsol states of a free atom in the DFT code (1 atoms): 26 s on 8 vCPUs (AMD EPYC).", "PBEsol single points for the adatom's vibrations in the DFT code, 2 runs (65 atoms): 306 to 838 s each on 16 vCPUs (AMD EPYC, Intel Xeon).", "r²SCAN+rVV10 single point of a clean slab, with the search for lower states, in the DFT code (64 atoms): 796 s on 16 vCPUs (AMD EPYC).", "r²SCAN+rVV10 states of a free atom in the DFT code (1 atoms): 152 s on 8 vCPUs (AMD EPYC).", "r²SCAN+rVV10 points that settle a minimum, and its search for lower states, in the DFT code, 2 runs (65 atoms): 765 to 4,159 s each on 16 vCPUs (AMD EPYC, Intel Xeon).", "r²SCAN+rVV10 points that settle a saddle, and its search for lower states, in the DFT code (65 atoms): 2,994 s on 16 vCPUs (Intel Xeon).", "RPBE relaxation of a bulk metal in the DFT code (2 atoms): 8 s on 8 vCPUs (AMD EPYC).", "RPBE relaxation of a clean slab, 2 runs (64 atoms): 40 to 232 s each on 16 vCPUs (AMD EPYC).", "RPBE single point of a clean slab, with the search for lower states, in the DFT code (64 atoms): 195 s on 16 vCPUs (AMD EPYC).", "RPBE states of a free atom in the DFT code (1 atoms): 30 s on 8 vCPUs (AMD EPYC).", "RPBE points that settle a minimum, and its search for lower states, in the DFT code, 2 runs (65 atoms): 240 to 490 s each on 16 vCPUs (AMD EPYC, Intel Xeon 6975P-C).", "RPBE points that settle a saddle, and its search for lower states, in the DFT code (65 atoms): 1,702 s on 16 vCPUs (Intel Xeon)."]}